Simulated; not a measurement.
{"formula": "PdIr2O6", "space_group": "P321", "property": "magnetic ground state among collinear orders", "method": {"name": "r²SCAN", "program": "The DFT code, and the DFT code for spin–orbit coupling, in r²SCAN's locally collinear form", "known_error": "On insulators without a U in our tests, it told rightly whether a magnet has a net moment or is an antiferromagnet in 124 of 135, missed measured ordered moments by 0.4 μB on average, and gave an order to 9 of 22 that really have none. Its competing phases and elements may have used any of our builds. Put on one zero, their energies agreed within 0.13 meV per atom in nine of ten, but about one magnetic run in fifty ended in another state."}, "notes": ["The moments are spins alone, and a site's is that within a sphere whose radius is about 0.4 of its atom's shortest bond. That holds only a third to three quarters of a 4d or 5d ion's spin.", "A label such as Ir1 counts that element's sites, in the structure's order.", "The values with spin–orbit coupling rest on a further run, with no atom moved and the spins started along c. All the others leave it out.", "With spin–orbit coupling a gap in r²SCAN is usually too narrow, so it needn't be nearer the real one than the gap without.", "The magnetic orders were compared without spin–orbit coupling, which is strong on Ir, and can change which is lowest."], "caution": "Some of these results are doubtful; see the notes after them.", "values": {"magnetic_order": "ferrimagnetic", "kind_of_order_is_decided_in_this_method": true, "net_moment_μB_per_formula_unit": 0.0, "site_moments_μB": {"Ir1": [0.28, -0.31], "Ir2": [0.37, -0.32], "O1": [0.11, -0.05, -0.12], "O2": [0.06, -0.06], "O3": [0.15, 0.1, -0.14]}, "with_spin_orbit": {"sizes_of_spin_moments_μB": {"Ir": {"from": 0.26, "to": 0.32}}, "net_spin_moment_μB_per_formula_unit": 0.37}, "without_it_on_the_same_k_points": {"sizes_of_spin_moments_μB": {"Ir": {"from": 0.29, "to": 0.37}}, "net_spin_moment_μB_per_formula_unit": 0.0}, "list_of_orders": [{"order": "the ground state's order (spins opposed in 5/9 of the Ir1–Ir2 pairs at 3.62 Å and 2/3 of the Ir2–Ir2 pairs at 4.78 Å)", "energy_meV_per_magnetic_atom": -6.4}, {"order": "spins opposed in half of the Ir1–Ir2 pairs at 3.62 Å and none of the Ir2–Ir2 pairs at 4.78 Å", "energy_meV_per_magnetic_atom": -3.3}, {"order": "parallel spins", "energy_meV_per_magnetic_atom": 0}, {"order": "spins opposed in all of the Ir1–Ir2 pairs at 3.62 Å and none of the Ir2–Ir2 pairs at 4.78 Å", "energy_meV_per_magnetic_atom": 15.8}]}, "structure": {"cell": {"a": 8.733, "c": 4.283}, "sites": [["Pd", "1a", 0, 0, 0], ["Pd", "2d", "1/3", "2/3", 0.4941], ["Ir", "3e", 0.3505, 0, 0], ["Ir", "3f", 0.6845, 0, 0.5], ["O", "6g", 0.1027, 0.2242, 0.2403], ["O", "6g", 0.1099, 0.5761, 0.2458], ["O", "6g", 0.2121, 0.4415, 0.7381]], "relaxed_in": "r²SCAN", "starting_structure": "a calculated one from the Alexandria database"}, "ground_state": {"method": "r²SCAN", "program": "The DFT code, and the DFT code for spin–orbit coupling, in r²SCAN's locally collinear form", "energy_above_hull_meV_per_atom": 65}, "notes_on_the_results": {"notes": ["By their coarse meshes of k-points, the list's energies can be several meV off.", "Spins are opposed in 5/9 of the Ir1–Ir2 pairs at 3.62 Å and in none of the Ir1–Ir1 pairs at 4.28 Å.", "This is the lowest state found from 15 collinear starts. The list's distances and energies, per Ir, are from rougher runs with fewer k-points, on the structure relaxed from parallel spins. With the two compared states relaxed and with the full k-points, this state lies 7.2 meV per Ir below parallel spins. The list leaves out further states, from 0.0 up.", "Without a U, the gap in r²SCAN of a compound with moments on an open d shell can be several times too narrow.", "The two runs' gaps are none with the coupling and 0.13 eV without it, where one under 0.05 eV counts as none. With the coupling, single spins ended up to 69° from their starting order and axis, so its changes include that.", "With spin–orbit coupling, Ir's spin density can point many ways within each atom, and r²SCAN has no unique form for that. The run with it takes the locally collinear form, which follows the spin's direction at each point. The gap and Ir's spin can depend strongly on that choice, and on the code. The projected form, which is the DFT code's default and takes only the spin along one axis, tends to give narrower gaps, and the multicollinear form wider ones. None is known to be the most accurate.", "The integral of the spin density's size, whatever its direction, is 1.46 μB per formula unit with the coupling and 1.61 without it."]}}